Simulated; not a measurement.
{"formula": "CsRhS2", "space_group": "R-3m", "property": "band gap", "method": {"name": "HSE06, without phonons or spin–orbit coupling, but for the values that name the coupling", "program": "dft", "known_error": "In our tests on 13 compounds of Ru, Rh or Os without moments, to which it gave under 2.3 eV, HSE06's gap was always wider than the measured one, by 0.35 eV on average."}, "notes": ["HSE06's band edges were sought on its k-mesh, at points where the ground state's bands lie at or near their edges, and where its own levels pointed to a narrower gap. So a place that symmetry doesn't fix is usually taken from those bands, and is only rough.", "Coordinates of k are in the reciprocal axes of the conventional cell."], "values": {"band_gap_eV": 2.13, "gap_type": "indirect", "valence_top_at": "near k = (0.12, 0.01, 1.22)", "conduction_bottom_at": "near k = (0.24, 0, 0.76)", "least_direct_gap_eV": 2.3, "least_direct_gap_at": "near k = (0.22, 0, 0.83)", "band_gap_with_spin_orbit_eV": 2.13}, "structure": {"cell": {"a": 3.746, "c": 22.156}, "sites": [["Cs", "3a", 0, 0, 0], ["Rh", "3b", 0, 0, 0.5], ["S", "6c", 0, 0, 0.2168]], "relaxed_in": "r²SCAN", "starting_structure": "a calculated one, made by putting other elements into a structure from the Materials Project or the Crystallography Open Database and relaxing it with the learned potential PET-OMat"}, "ground_state": {"method": "r²SCAN", "program": "dft", "energy_above_hull_meV_per_atom": 17, "band_gap_eV": 1.26, "magnetic_order": "none"}, "notes_on_the_results": {"notes": ["At their nearest, the two edges' k-points lie 0.26 Å⁻¹ apart.", "Spin–orbit coupling doesn't change the gap in r²SCAN on this structure, and so is taken not to change HSE06's."]}, "run_times": {"this_property": ["HSE06 single point with band energies (4 atoms, 196 k-points, bands at 6 k-points): 18 s on 16 vCPUs (Intel Xeon).", "r²SCAN+SOC single point with band energies (4 atoms, 100 k-points, with a search for the band edges over many further k-points): 9 s on 16 vCPUs (Intel Xeon).", "Together these used 7.2 vCPU-minutes.", "Of these, the runs added for a study of the band edges with spin–orbit coupling (methods run: r²SCAN+SOC) used 2.4 vCPU-minutes.", "A calculation may also rest on runs that weren't added for it."]}}